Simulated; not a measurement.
{"formula": "La2CoPd3Ge4", "space_group": "P4mm", "property": "optical response and colour of a metal", "method": {"name": "r²SCAN", "program": "dft", "known_error": "In our tests on 21 metals, its reflectance near 633 nm missed the measured one by 4 percentage points in the median, but by 19 to 28 in copper, TiN and AuAl₂, and in an earlier test by 38 in VN."}, "notes": ["The spectrum is that of independent particles, without local fields or spin–orbit coupling. The free electrons' damping isn't calculated, but taken as 0.1 eV. The transitions between bands are smeared by 0.1 eV, and their lifetimes, which would smooth peaks and dips, are left out.", "A reflectance is a flat surface's at normal incidence, and the colour is that of its mirror reflection in daylight. They and ε are means over polarisations. The film is free-standing and has that mean ε, and the sunlight is AM1.5G. The sphere is far smaller than the wavelength, and a value for a range is a mean over photon energy.", "r²SCAN misplaces the f levels of La, so the transitions from or to them are unreliable.", "The lowest plasmon is taken as the first energy at which ε₁ rises through zero with an ε₂ under 2, or under 5 if that zero is sharp. The strongest peak of energy loss can lie far higher. Over 8 eV ε₁ often grazes zero, so the plasmon can be many eV wide, and another zero could have counted. Its energy hasn't been tested against measurement.", "The remaining notes are on the crystal's structure and ground state.", "r²SCAN puts the magnetic metals Cr, Fe and Co too low in energy beside many of their compounds, so one that has been made can seem unstable, most of all where that element is among its competing phases."], "values": {"unscreened_plasma_energy_of_free_electrons_eV": 3.9, "least_unscreened_plasma_energy_over_polarisations_eV": 2.27, "polarisation_of_plasmon_and_onset": "across c", "lowest_plasmon_eV": 14.36, "interband_onset_eV": null, "reflectance_percent": {"450 nm": 43, "550 nm": 43, "633 nm": 47, "650 nm": 48}, "permittivity_at_633_nm": {"ε1": -0.96, "ε2": 11}, "interband_ε2": {"0.5 eV": 97, "0.75 eV": 39, "1 eV": 33, "1.25 eV": 21, "1.5 eV": 14, "2 eV": 11, "3 eV": 9.7, "5 eV": 7.8}, "plasmonic_quality_−ε1/ε2_at_633_nm": 0.09, "colour_CIELAB": {"L*": 72, "a*": 3, "b*": 2, "C*": 3}, "sunlight_absorbed_by_an_opaque_piece_percent": 43, "daylight_through_a_10_nm_film_percent": 37, "width_of_hyperbolic_range_eV": 0.0, "absorption_of_a_small_sphere_in_water_um2_per_um3": {"400 to 700 nm": 20, "700 to 1350 nm": 7.7}, "mean_interband_ε2_from_800_to_2500_nm": 35}, "structure": {"cell": {"a": 4.339, "c": 9.927}, "sites": [["La", "1a", 0, 0, 0], ["La", "1b", 0.5, 0.5, 0.4883], ["Co", "1a", 0, 0, 0.361], ["Pd", "1b", 0.5, 0.5, 0.1239], ["Pd", "2c", 0.5, 0, 0.7397], ["Ge", "1a", 0, 0, 0.5975], ["Ge", "1b", 0.5, 0.5, 0.8715], ["Ge", "2c", 0.5, 0, 0.2562]], "relaxed_in": "r²SCAN", "starting_structure": "a calculated one, made by putting other elements into a structure from the Materials Project or the Crystallography Open Database and relaxing it with the learned potential PET-OMat"}, "ground_state": {"method": "r²SCAN", "program": "dft", "energy_above_hull_meV_per_atom": 16, "magnetic_order": "none"}, "notes_on_the_results": {"notes": ["The free electrons' plasma energy is 3.90 eV (4.5 across c and 2.3 along c). The plasmon is given for light polarised across c, where the crystal conducts best. That polarisation's ε₁ first rises through zero at 1.82 eV, but with an ε₂ of 11 that is too damped to count as a plasmon. The lowest zero that is sharp, or has little loss, is the plasmon at 14.36 eV.", "For light polarised across c, the ε₂ of the transitions between bands is already over 1 at 0.3 eV, the lowest energy that is looked at, so no onset is given. A clear window, in which it stays under 1 just above the plasmon, is looked for only where the plasmon lies under 5 eV.", "At 633 nm, by axis, ε is 1.3 + 11i across c and −5.5 + 11i along c. Depending on the polarisation, it reflects 42% across c and 57% along c, a contrast of 14 points by the unrounded values.", "The absorption of a small sphere of it in water has no strong, clear peak between 0.5 and 5 eV, but rises to 58 μm² per μm³ by 5 eV. The sphere's plasmon needs ε₁ near −3.5 and a small ε₂.", "From 1.83 eV to 2.40 eV, ε₁ is negative for one polarisation and positive for another, and that is the widest of several such stretches. But to count as hyperbolic it has to be larger in size than ε₂ in both, and no such range is 0.05 eV wide. Within that stretch it comes nearest at 2.08 eV, where ε is 2.4 + 12i across c and −3.5 + 9.6i along c."]}, "run_times": {"this_property": ["r²SCAN single point with independent-particle optics (10 atoms, 294 k-points, 147-point k-mesh for the optics, 177 bands, k·p interpolation between the k-points): 2.0 min on 4 vCPUs (AMD EPYC)."]}}